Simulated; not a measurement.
{"series": "Guests making the same hops into vacancies of amorphous Ni₅₀Zr₅₀: hop 2, between sites of Zr", "what_changes": "the guest", "about": "These values are gathered from the members' own records, and the series may have further members that aren't given here. A pair of members is compared in the methods that have both. The methods disagree on it if two put it in opposite orders, each by more than any stated margin, and it's otherwise too close to tell if one is within that margin. Signs are counted likewise. A percentage is null where the mean size is within the margin. Agreement between methods doesn't show that they're right.", "quantities": [{"quantity": "the energy of putting the guest on that site, against both elements, in eV", "methods_and_checks": ["Plane-wave PAW DFT, on paths that a learned potential proposed, in cells of 100 to 120 atoms that learned potentials quenched. The other methods are single points on them, and PBEsol's and RPBE's are scaled to their own volumes. This missed its check. In 14 cases in glasses of metals alone, changes between guests in the main method's mean activation over the host's own atom were set against those in measured activation energies of diffusion (Hahn et al., 1987; Dörner and Mehrer, 1991; Sharma et al., 1994; Faupel et al., 2003). They were off by a mean of 0.28 eV, or 99% of their measured size, and 3 of the 6 over 0.3 eV had the right sign. No barrier, binding, substitution energy or vacancy's energy was checked by itself. Sites differ, and one guest's barriers in one host scatter by a median 60% of their mean."], "members": [{"member": "Li", "r²SCAN": 0.9, "PBEsol": 0.89, "RPBE": 0.77}, {"member": "Be", "r²SCAN": 0.67, "PBEsol": 0.7, "RPBE": 0.68}, {"member": "B", "r²SCAN": 0.15, "PBEsol": 0.25, "RPBE": 0.33}, {"member": "Na", "r²SCAN": 1.9, "PBEsol": 1.95, "RPBE": 1.8}, {"member": "Mg", "r²SCAN": 0.33, "PBEsol": 0.32, "RPBE": 0.26}, {"member": "Al", "r²SCAN": -0.73, "PBEsol": -0.66, "RPBE": -0.63}, {"member": "Si", "r²SCAN": -0.94, "PBEsol": -1.0, "RPBE": -0.76}, {"member": "P", "r²SCAN": -1.36, "PBEsol": -1.31, "RPBE": -0.99}, {"member": "V", "r²SCAN": 0.67, "PBEsol": 0.99, "RPBE": 0.82}, {"member": "Cr"}, {"member": "Mn"}, {"member": "Fe"}, {"member": "Co"}, {"member": "Ni", "r²SCAN": 0.61, "PBEsol": 0.52, "RPBE": 0.46}, {"member": "Cu", "r²SCAN": 0.65, "PBEsol": 0.63, "RPBE": 0.57}, {"member": "Zn", "r²SCAN": 0.07, "PBEsol": 0.1, "RPBE": 0.1}, {"member": "Ga", "r²SCAN": -0.63, "PBEsol": -0.6, "RPBE": -0.48}, {"member": "Ge", "r²SCAN": -0.77, "PBEsol": -0.83, "RPBE": -0.61}, {"member": "Y", "r²SCAN": 0.32, "PBEsol": 0.23, "RPBE": 0.22}, {"member": "Nb", "r²SCAN": 0.59, "PBEsol": 0.63, "RPBE": 0.6}, {"member": "Mo", "r²SCAN": 1.19, "PBEsol": 1.14, "RPBE": 1.12}, {"member": "Ru", "r²SCAN": 0.49, "PBEsol": 0.53, "RPBE": 0.49}, {"member": "Rh", "r²SCAN": -0.24, "PBEsol": -0.21, "RPBE": -0.23}, {"member": "Pd", "r²SCAN": -0.3, "PBEsol": -0.36, "RPBE": -0.33}, {"member": "Ag", "r²SCAN": 0.61, "PBEsol": 0.48, "RPBE": 0.54}, {"member": "In", "r²SCAN": -0.35, "PBEsol": -0.29, "RPBE": -0.12}, {"member": "Sn", "r²SCAN": -0.83, "PBEsol": -0.76, "RPBE": -0.61}, {"member": "Sb", "r²SCAN": -0.97, "PBEsol": -0.95, "RPBE": -0.73}, {"member": "La", "r²SCAN": 0.69, "PBEsol": 0.59, "RPBE": 0.62}, {"member": "Hf", "r²SCAN": -0.06, "PBEsol": -0.05, "RPBE": -0.04}, {"member": "Ta", "r²SCAN": 0.56, "PBEsol": 0.57, "RPBE": 0.56}, {"member": "W", "r²SCAN": 1.39, "PBEsol": 1.3, "RPBE": 1.32}, {"member": "Re", "r²SCAN": 0.97, "PBEsol": 0.96, "RPBE": 1.01}, {"member": "Ir", "r²SCAN": -0.58, "PBEsol": -0.43, "RPBE": -0.42}, {"member": "Pt", "r²SCAN": -1.02, "PBEsol": -0.94, "RPBE": -0.9}, {"member": "Au", "r²SCAN": -0.31, "PBEsol": -0.35, "RPBE": -0.26}, {"member": "Bi", "r²SCAN": -0.05, "PBEsol": -0.11, "RPBE": 0.1}]}, {"quantity": "the guest's binding to the vacancy, positive where they attract, in eV", "methods_and_checks": ["Plane-wave PAW DFT, on paths that a learned potential proposed, in cells of 100 to 120 atoms that learned potentials quenched. The other methods are single points on them, and PBEsol's and RPBE's are scaled to their own volumes. This missed its check. In 14 cases in glasses of metals alone, changes between guests in the main method's mean activation over the host's own atom were set against those in measured activation energies of diffusion (Hahn et al., 1987; Dörner and Mehrer, 1991; Sharma et al., 1994; Faupel et al., 2003). They were off by a mean of 0.28 eV, or 99% of their measured size, and 3 of the 6 over 0.3 eV had the right sign. No barrier, binding, substitution energy or vacancy's energy was checked by itself. Sites differ, and one guest's barriers in one host scatter by a median 60% of their mean."], "members": [{"member": "Li", "note": "The vacancy didn't stay open beside this guest."}, {"member": "Be", "note": "The vacancy didn't stay open beside this guest."}, {"member": "B", "note": "The guest's places with and without the vacancy are 1.8 Å apart, so the difference between two sites would count as binding."}, {"member": "Na", "r²SCAN": 0.14, "PBEsol": 0.17, "RPBE": 0.17}, {"member": "Mg", "r²SCAN": 0.02, "PBEsol": 0.1, "RPBE": 0.1}, {"member": "Al", "note": "Its record lists a doubt.", "r²SCAN": -0.1, "PBEsol": 0.01, "RPBE": 0.0}, {"member": "Si", "note": "Its record lists a doubt.", "r²SCAN": -0.12, "PBEsol": -0.02, "RPBE": -0.02}, {"member": "P", "note": "The pair falls from its start with hardly any barrier, so that is no resting place."}, {"member": "V", "note": "The vacancy didn't stay open beside this guest."}, {"member": "Cr"}, {"member": "Mn"}, {"member": "Fe"}, {"member": "Co"}, {"member": "Ni", "note": "The vacancy didn't stay open beside this guest."}, {"member": "Cu", "note": "The vacancy didn't stay open beside this guest."}, {"member": "Zn", "note": "The pair falls from its start with hardly any barrier, so that is no resting place."}, {"member": "Ga", "note": "The pair falls from its start with hardly any barrier, so that is no resting place."}, {"member": "Ge", "note": "Its record lists a doubt.", "r²SCAN": -0.03, "PBEsol": 0.06, "RPBE": 0.07}, {"member": "Y", "note": "The pair falls from its start with hardly any barrier, so that is no resting place."}, {"member": "Nb", "r²SCAN": -0.15, "PBEsol": -0.14, "RPBE": -0.13}, {"member": "Mo", "note": "The vacancy didn't stay open beside this guest."}, {"member": "Ru", "note": "The vacancy didn't stay open beside this guest."}, {"member": "Rh", "note": "The vacancy didn't stay open beside this guest."}, {"member": "Pd", "note": "A run for it didn't converge."}, {"member": "Ag", "note": "The vacancy didn't stay open beside this guest."}, {"member": "In", "r²SCAN": 0.03, "PBEsol": 0.1, "RPBE": 0.11}, {"member": "Sn", "r²SCAN": 0.01, "PBEsol": 0.09, "RPBE": 0.1}, {"member": "Sb", "r²SCAN": 0.05, "PBEsol": 0.13, "RPBE": 0.14}, {"member": "La", "note": "The guest's places with and without the vacancy are 3.0 Å apart, so the difference between two sites would count as binding."}, {"member": "Hf", "r²SCAN": -0.07, "PBEsol": -0.04, "RPBE": -0.04}, {"member": "Ta", "note": "The vacancy didn't stay open beside this guest."}, {"member": "W", "note": "The vacancy didn't stay open beside this guest."}, {"member": "Re", "note": "The vacancy didn't stay open beside this guest."}, {"member": "Ir", "note": "The vacancy didn't stay open beside this guest."}, {"member": "Pt", "note": "The vacancy didn't stay open beside this guest."}, {"member": "Au", "note": "The vacancy didn't stay open beside this guest."}, {"member": "Bi", "r²SCAN": 0.11, "PBEsol": 0.17, "RPBE": 0.18}], "agreement": {"margin": 0.05, "all methods": {"on_each_member's_sign": {"agree": 3, "disagree": 0, "too_close_to_tell": 8}, "on_each_pair's_order": {"agree": 36, "disagree": 0, "too_close_to_tell": 19}}, "PBEsol against r²SCAN": {"on_each_member's_sign": {"agree": 3, "disagree": 0, "too_close_to_tell": 8}, "on_each_pair's_order": {"agree": 36, "disagree": 0, "too_close_to_tell": 19}, "mean_difference": 0.0673, "mean_absolute_difference_as_percent_of_the_mean_size": 89.2, "mean_absolute_difference_in_changes_between_members_as_percent_of_their_mean_size": 32.9}, "RPBE against r²SCAN": {"on_each_member's_sign": {"agree": 3, "disagree": 0, "too_close_to_tell": 8}, "on_each_pair's_order": {"agree": 37, "disagree": 0, "too_close_to_tell": 18}, "mean_difference": 0.0718, "mean_absolute_difference_as_percent_of_the_mean_size": 95.2, "mean_absolute_difference_in_changes_between_members_as_percent_of_their_mean_size": 30.6}}}, {"quantity": "the hop's barrier, in eV", "methods_and_checks": ["Plane-wave PAW DFT, on paths that a learned potential proposed, in cells of 100 to 120 atoms that learned potentials quenched. The other methods are single points on them, and PBEsol's and RPBE's are scaled to their own volumes. This missed its check. In 14 cases in glasses of metals alone, changes between guests in the main method's mean activation over the host's own atom were set against those in measured activation energies of diffusion (Hahn et al., 1987; Dörner and Mehrer, 1991; Sharma et al., 1994; Faupel et al., 2003). They were off by a mean of 0.28 eV, or 99% of their measured size, and 3 of the 6 over 0.3 eV had the right sign. No barrier, binding, substitution energy or vacancy's energy was checked by itself. Sites differ, and one guest's barriers in one host scatter by a median 60% of their mean."], "members": [{"member": "Li", "note": "Beside this guest, a host atom (Zr) moved into the vacancy, so the guest doesn't make this hop."}, {"member": "Be", "note": "Beside this guest, a host atom (Zr) moved into the vacancy, so the guest doesn't make this hop."}, {"member": "B", "note": "Its record lists a doubt.", "r²SCAN": 0.91, "PBEsol": 0.89, "RPBE": 0.8}, {"member": "Na", "r²SCAN": 0.08, "PBEsol": 0.11, "RPBE": 0.1}, {"member": "Mg", "r²SCAN": 0.28, "PBEsol": 0.3, "RPBE": 0.29}, {"member": "Al", "note": "Its record lists a doubt.", "r²SCAN": 0.38, "PBEsol": 0.4, "RPBE": 0.36}, {"member": "Si", "note": "Its record lists a doubt.", "r²SCAN": 0.47, "PBEsol": 0.45, "RPBE": 0.4}, {"member": "P", "note": "The guest hardly rests at its start, as its path rises by under 0.05 eV, on the band or in the single points."}, {"member": "V", "note": "Beside this guest, a host atom (Zr) moved into the vacancy, so the guest doesn't make this hop."}, {"member": "Cr"}, {"member": "Mn"}, {"member": "Fe"}, {"member": "Co"}, {"member": "Ni", "note": "Beside this guest, a host atom (Zr) moved into the vacancy, so the guest doesn't make this hop."}, {"member": "Cu", "note": "Beside this guest, a host atom (Zr) moved into the vacancy, so the guest doesn't make this hop."}, {"member": "Zn", "note": "The guest hardly rests at its start, as its path rises by under 0.05 eV, on the band or in the single points."}, {"member": "Ga", "note": "The guest hardly rests at its start, as its path rises by under 0.05 eV, on the band or in the single points."}, {"member": "Ge", "note": "Its record lists a doubt.", "r²SCAN": 0.3, "PBEsol": 0.31, "RPBE": 0.24}, {"member": "Y", "note": "The guest hardly rests at its start, as its path rises by under 0.05 eV, on the band or in the single points."}, {"member": "Zr", "r²SCAN": 0.15, "PBEsol": 0.15, "RPBE": 0.18}, {"member": "Nb", "r²SCAN": 0.39, "PBEsol": 0.38, "RPBE": 0.39}, {"member": "Mo", "note": "Beside this guest, a host atom (Zr) moved into the vacancy, so the guest doesn't make this hop."}, {"member": "Ru", "note": "Beside this guest, a host atom (Zr) moved into the vacancy, so the guest doesn't make this hop."}, {"member": "Rh", "note": "Beside this guest, a host atom (Zr) moved into the vacancy, so the guest doesn't make this hop."}, {"member": "Pd", "note": "A run didn't converge."}, {"member": "Ag", "note": "Beside this guest, a host atom (Zr) moved into the vacancy, so the guest doesn't make this hop."}, {"member": "In", "r²SCAN": 0.26, "PBEsol": 0.32, "RPBE": 0.25}, {"member": "Sn", "r²SCAN": 0.29, "PBEsol": 0.34, "RPBE": 0.27}, {"member": "Sb", "r²SCAN": 0.37, "PBEsol": 0.42, "RPBE": 0.34}, {"member": "La", "note": "From both sites the guest relaxed to within 1 Å of one place, so it makes no hop between them."}, {"member": "Hf", "r²SCAN": 0.26, "PBEsol": 0.25, "RPBE": 0.27}, {"member": "Ta", "note": "Beside this guest, a host atom (Zr) moved into the vacancy, so the guest doesn't make this hop."}, {"member": "W", "note": "Beside this guest, a host atom (Zr) moved into the vacancy, so the guest doesn't make this hop."}, {"member": "Re", "note": "Beside this guest, a host atom (Zr) moved into the vacancy, so the guest doesn't make this hop."}, {"member": "Ir", "note": "Beside this guest, a host atom (Zr) moved into the vacancy, so the guest doesn't make this hop."}, {"member": "Pt", "note": "Beside this guest, a host atom (Zr) moved into the vacancy, so the guest doesn't make this hop."}, {"member": "Au", "note": "Beside this guest, a host atom (Zr) moved into the vacancy, so the guest doesn't make this hop."}, {"member": "Bi", "r²SCAN": 0.21, "PBEsol": 0.25, "RPBE": 0.2}], "agreement": {"margin": 0.05, "all methods": {"on_each_member's_sign": {"agree": 13, "disagree": 0}, "on_each_pair's_order": {"agree": 54, "disagree": 0, "too_close_to_tell": 24}}, "PBEsol against r²SCAN": {"on_each_member's_sign": {"agree": 13, "disagree": 0}, "on_each_pair's_order": {"agree": 58, "disagree": 0, "too_close_to_tell": 20}, "mean_difference": 0.0169, "mean_absolute_difference_as_percent_of_the_mean_size": 7.8, "mean_absolute_difference_in_changes_between_members_as_percent_of_their_mean_size": 16.3}, "RPBE against r²SCAN": {"on_each_member's_sign": {"agree": 13, "disagree": 0}, "on_each_pair's_order": {"agree": 58, "disagree": 0, "too_close_to_tell": 20}, "mean_difference": -0.02, "mean_absolute_difference_as_percent_of_the_mean_size": 9.2, "mean_absolute_difference_in_changes_between_members_as_percent_of_their_mean_size": 22.0}}}, {"quantity": "the energy of forming the vacancy beside the guest and making the hop, over that for the host's own atom, in eV", "methods_and_checks": ["Plane-wave PAW DFT, on paths that a learned potential proposed, in cells of 100 to 120 atoms that learned potentials quenched. The other methods are single points on them, and PBEsol's and RPBE's are scaled to their own volumes. This missed its check. In 14 cases in glasses of metals alone, changes between guests in the main method's mean activation over the host's own atom were set against those in measured activation energies of diffusion (Hahn et al., 1987; Dörner and Mehrer, 1991; Sharma et al., 1994; Faupel et al., 2003). They were off by a mean of 0.28 eV, or 99% of their measured size, and 3 of the 6 over 0.3 eV had the right sign. No barrier, binding, substitution energy or vacancy's energy was checked by itself. Sites differ, and one guest's barriers in one host scatter by a median 60% of their mean."], "members": [{"member": "Li", "note": "Beside this guest, a host atom (Zr) moved into the vacancy, so the guest doesn't make this hop."}, {"member": "Be", "note": "Beside this guest, a host atom (Zr) moved into the vacancy, so the guest doesn't make this hop."}, {"member": "B", "note": "The guest's places with and without the vacancy are 1.8 Å apart, so the difference between two sites would count as binding."}, {"member": "Na", "r²SCAN": -0.21, "PBEsol": -0.21, "RPBE": -0.25}, {"member": "Mg", "r²SCAN": 0.1, "PBEsol": 0.05, "RPBE": 0.02}, {"member": "Al", "note": "Its record lists a doubt.", "r²SCAN": 0.33, "PBEsol": 0.24, "RPBE": 0.17}, {"member": "Si", "note": "Its record lists a doubt.", "r²SCAN": 0.44, "PBEsol": 0.32, "RPBE": 0.24}, {"member": "P", "note": "The guest hardly rests at its start, as its path rises by under 0.05 eV, on the band or in the single points."}, {"member": "V", "note": "Beside this guest, a host atom (Zr) moved into the vacancy, so the guest doesn't make this hop."}, {"member": "Cr"}, {"member": "Mn"}, {"member": "Fe"}, {"member": "Co"}, {"member": "Ni", "note": "Beside this guest, a host atom (Zr) moved into the vacancy, so the guest doesn't make this hop."}, {"member": "Cu", "note": "Beside this guest, a host atom (Zr) moved into the vacancy, so the guest doesn't make this hop."}, {"member": "Zn", "note": "The guest hardly rests at its start, as its path rises by under 0.05 eV, on the band or in the single points."}, {"member": "Ga", "note": "The guest hardly rests at its start, as its path rises by under 0.05 eV, on the band or in the single points."}, {"member": "Ge", "note": "Its record lists a doubt.", "r²SCAN": 0.18, "PBEsol": 0.1, "RPBE": -0.01}, {"member": "Y", "note": "The guest hardly rests at its start, as its path rises by under 0.05 eV, on the band or in the single points."}, {"member": "Nb", "r²SCAN": 0.39, "PBEsol": 0.37, "RPBE": 0.35}, {"member": "Mo", "note": "Beside this guest, a host atom (Zr) moved into the vacancy, so the guest doesn't make this hop."}, {"member": "Ru", "note": "Beside this guest, a host atom (Zr) moved into the vacancy, so the guest doesn't make this hop."}, {"member": "Rh", "note": "Beside this guest, a host atom (Zr) moved into the vacancy, so the guest doesn't make this hop."}, {"member": "Pd", "note": "A run didn't converge."}, {"member": "Ag", "note": "Beside this guest, a host atom (Zr) moved into the vacancy, so the guest doesn't make this hop."}, {"member": "In", "r²SCAN": 0.08, "PBEsol": 0.06, "RPBE": -0.04}, {"member": "Sn", "r²SCAN": 0.13, "PBEsol": 0.1, "RPBE": -0.01}, {"member": "Sb", "r²SCAN": 0.17, "PBEsol": 0.13, "RPBE": 0.02}, {"member": "La", "note": "From both sites the guest relaxed to within 1 Å of one place, so it makes no hop between them."}, {"member": "Hf", "r²SCAN": 0.17, "PBEsol": 0.14, "RPBE": 0.13}, {"member": "Ta", "note": "Beside this guest, a host atom (Zr) moved into the vacancy, so the guest doesn't make this hop."}, {"member": "W", "note": "Beside this guest, a host atom (Zr) moved into the vacancy, so the guest doesn't make this hop."}, {"member": "Re", "note": "Beside this guest, a host atom (Zr) moved into the vacancy, so the guest doesn't make this hop."}, {"member": "Ir", "note": "Beside this guest, a host atom (Zr) moved into the vacancy, so the guest doesn't make this hop."}, {"member": "Pt", "note": "Beside this guest, a host atom (Zr) moved into the vacancy, so the guest doesn't make this hop."}, {"member": "Au", "note": "Beside this guest, a host atom (Zr) moved into the vacancy, so the guest doesn't make this hop."}, {"member": "Bi", "r²SCAN": -0.05, "PBEsol": -0.07, "RPBE": -0.16}], "agreement": {"margin": 0.05, "all methods": {"on_each_member's_sign": {"agree": 5, "disagree": 0, "too_close_to_tell": 6}, "on_each_pair's_order": {"agree": 41, "disagree": 0, "too_close_to_tell": 14}}, "PBEsol against r²SCAN": {"on_each_member's_sign": {"agree": 9, "disagree": 0, "too_close_to_tell": 2}, "on_each_pair's_order": {"agree": 43, "disagree": 0, "too_close_to_tell": 12}, "mean_difference": -0.0455, "mean_absolute_difference_as_percent_of_the_mean_size": 22.2, "mean_absolute_difference_in_changes_between_members_as_percent_of_their_mean_size": 19.0}, "RPBE against r²SCAN": {"on_each_member's_sign": {"agree": 5, "disagree": 0, "too_close_to_tell": 6}, "on_each_pair's_order": {"agree": 41, "disagree": 0, "too_close_to_tell": 14}, "mean_difference": -0.115, "mean_absolute_difference_as_percent_of_the_mean_size": 56.4, "mean_absolute_difference_in_changes_between_members_as_percent_of_their_mean_size": 32.4}}}]}